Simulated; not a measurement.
{"formula": "Sn(SO3)2", "space_group": "P2_1/c", "property": "point defect", "of": {"defect": "O vacancy", "site": ["O", "4e", 0.2746, 0.1619, 0.2107]}, "method": {"name": "HSE06 supercell at one k-point, with the atoms held where r²SCAN left them after a search in PBEsol, and corrected for its size", "program": "VASP 6.6.1, with our DFT code for the band gap and the permittivities, and pydefect 0.10.1 for the correction", "known_error": "Seven anion vacancies' levels were 0.5 eV from measured ones on average."}, "notes": ["Charges from +2 to −2 were calculated, in a supercell of 72 atoms whose images lie 10.0 Å apart. There, at one mean-value k-point, away from Γ, VASP relaxed twelve defect structures with PBEsol, and then, with r²SCAN, the best at each charge that the defect held. A relaxation stops, often at its first step in the second functional, once it is predicted to gain under 4 meV more in the first or 8 meV in the second, and that gain is counted. One that runs out of steps may have up to 50 meV left. The size correction (after Kumagai and Oba) uses a static permittivity of 5.1 to 9.1 by axis. Of three sites it is on the one that is lowest at a charge of +2, by 0.04 and 0.29 eV in PBEsol. Its other charges were started only there, and on another site its levels may differ.", "The remaining notes are on the crystal's structure and ground state.", "The gap in r²SCAN is typically 20 to 30% too narrow, by our tests."], "caution": "Some of these results are doubtful; see the notes after them.", "structure": {"cell": {"a": 4.734, "b": 8.421, "c": 7.083, "beta": 114}, "sites": [["Sn", "2a", 0, 0, 0], ["S", "4e", 0.3432, 0.1589, 0.7092], ["O", "4e", 0.0859, 0.0769, 0.7522], ["O", "4e", 0.2746, 0.1619, 0.2107], ["O", "4e", 0.3693, 0.6511, 0.581]], "relaxed_in": "r²SCAN", "starting_structure": "a guess, made by putting other elements into another crystal's structure, and relaxing or resizing it with learned potentials"}, "values": {"host_band_gap_eV": 4.38, "stable_charges": [2, 1, 0, -1, -2], "transition_levels": [{"charges": "+2/+1", "above_valence_band_eV": 0.96, "below_conduction_band_eV": 3.42}, {"charges": "+1/0", "above_valence_band_eV": 1.89, "below_conduction_band_eV": 2.49}, {"charges": "0/-1", "above_valence_band_eV": 3.1, "below_conduction_band_eV": 1.27}, {"charges": "-1/-2", "above_valence_band_eV": 3.56, "below_conduction_band_eV": 0.82}]}, "ground_state": {"method": "r²SCAN", "program": "our DFT code", "energy_above_hull_meV_per_atom": 53, "magnetic_order": "none"}, "notes_on_the_results": {"notes": ["VASP then ran HSE06 on five of the defect's structures and on the perfect cell, with the atoms held. Those are the states that were stable in r²SCAN or might become so, and the hybrid hasn't tested any other charge. The valence-band top is the perfect cell's highest level, moved by r²SCAN's step from its k-point to the true top, and the gap of 4.4 eV is HSE06's by our DFT code. These values leave out spin–orbit coupling, which hardly changes the ground state's gap.", "As the Fermi level rises through the gap, the defect's charge goes from +2 to +1, then 0, then −1, then −2. (+2/+1) lies 0.96 eV above the valence-band top and 3.42 eV below the conduction-band bottom. (+1/0) lies 1.89 eV above the valence-band top and 2.49 eV below the conduction-band bottom. (0/−1) lies 3.10 eV above the valence-band top and 1.27 eV below the conduction-band bottom. (−1/−2) lies 3.56 eV above the valence-band top and 0.82 eV below the conduction-band bottom.", "Counting from the valence-band top, the study from r²SCAN's energies, in the same gap, has (+2/+1) at 0.94 eV; (+1/0) at 1.79 eV; (0/−1) at 3.11 eV; (−1/−2) at 3.60 eV.", "At a charge of +2, its nearest S (at first 1.54 Å away) moves about 0.9 Å outwards. At a charge of +1, with one unpaired electron and 74% of the atoms' spin on one S and one O, its nearest S (at first 1.54 Å away) moves about 0.1 Å inwards. At a charge of 0, its nearest S (at first 1.54 Å away) moves about 0.15 Å inwards. At a charge of −1, with one unpaired electron and 59% of the atoms' spin on one S and one Sn, its nearest S (at first 1.54 Å away) moves about 0.25 Å outwards. At a charge of −2, its nearest S (at first 1.54 Å away) moves about 0.4 Å outwards.", "In the study in r²SCAN, the last hole at a charge of +2 is bound hardly more deeply, if at all, than one that traps itself in the perfect crystal, which gains 1.05 eV with its self-interaction avoided. So it may belong or pass to the host, and that charge may not be stable. In the study in r²SCAN, the last electron at a charge of −2 is bound hardly more deeply, if at all, than one that traps itself in the perfect crystal, which gains 0.78 eV with its self-interaction avoided. So it may belong or pass to the host, and that charge may not be stable. HSE06 often makes so wide a gap too narrow, by a few tenths of an eV or, in the widest, by over 2 eV, so levels may lie further from one edge or both than is given, and one just inside the true gap may be missed."]}, "run_times": {"this_property": ["Our DFT code, r²SCAN single point (18 atoms, 40 k-points): 17 s on 4 vCPUs (Intel Xeon).", "Our DFT code, HSE06 single point with band energies (18 atoms, 24 k-points, bands at 2 k-points): 40 s on 16 vCPUs (AMD EPYC).", "Our DFT code, r²SCAN single point with band energies (18 atoms, 72 k-points, bands at 4 k-points): 32 s on 4 vCPUs (Intel Xeon).", "Our DFT code, r²SCAN DFPT Γ-point phonons, permittivity and Born charges with their ground state (18 atoms, 40 k-points, further k-points of its own for the field's response): 29 s on 16 vCPUs (AMD EPYC).", "pydefect, finite-size charge corrections, 18 runs: 1 to 4 s each on 4 vCPUs (AMD EPYC), summing to 45 s.", "Its runs, timed or not, include those on the perfect crystal, and the semilocal search for the defect's structures."]}}